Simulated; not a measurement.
{"formula": "AlNb4Te4Se4", "space_group": "F-43m", "property": "band gap", "method": {"name": "HSE06, without phonons or spin–orbit coupling", "program": "dft", "known_error": "We have no test on such magnets, and in our tests on 44 magnetic insulators of 3d metals HSE06 missed the measured gap by 0.7 eV on average."}, "notes": ["The least direct gap is taken within one spin.", "Spin–orbit coupling, which is left out, may narrow this gap.", "In our tests on 257 tellurides, it took 0.2 eV off the gap in the median, and up to 0.6.", "HSE06's band edges were sought on its k-mesh, at points where the ground state's bands lie at or near their edges, and where its own levels pointed to a narrower gap. So a place that symmetry doesn't fix is usually taken from those bands, and is only rough.", "An atomic sphere holds only a third to three quarters of a 4d or 5d ion's spin.", "Coordinates of k are in the reciprocal axes of the conventional cell.", "The remaining notes are on the crystal's structure and ground state.", "r²SCAN+rVV10 can choose the wrong magnetic order, or give one to a crystal that really has none."], "caution": "Some of these results are doubtful; see the notes after them.", "structure": {"cell": {"a": 10.976}, "sites": [["Al", "4a", 0, 0, 0], ["Nb", "16e", 0.4024, 0.4024, 0.4024], ["Te", "16e", 0.1353, 0.1353, 0.1353], ["Se", "16e", 0.63, 0.63, 0.63]], "relaxed_in": "r²SCAN+rVV10", "starting_structure": "a calculated one, made by putting other elements into a structure from the Materials Project or the Crystallography Open Database and relaxing it with the learned potential PET-OMat"}, "values": {"band_gap_eV": 0.9, "gap_type": "between opposite spins", "valence_top_at": "near k = (0.29, 0.29, 0)", "conduction_bottom_at": "X", "least_direct_gap_eV": 1.09, "least_direct_gap_at": "L", "band_gap_with_spin_orbit_eV": null, "sizes_of_the_largest_moments_within_atomic_spheres_μB": {"Nb": 0.42}}, "ground_state": {"method": "r²SCAN+rVV10", "program": "dft", "energy_above_hull_meV_per_atom": 0, "band_gap_eV": 0.39, "band_gap_with_spin_orbit_eV": 0.37, "magnetic_order": "ferromagnetic", "kind_of_order_is_decided_in_this_method": false}, "notes_on_the_results": {"notes": ["The valence top is in the majority spin, and the conduction bottom in the other.", "HSE06 can hold up moments and open a false gap in a compound of a 4d or 5d metal that is really a metal, as many ruthenates and molybdates are.", "HSE06 with spin–orbit coupling isn't set up here for magnets. The change that the coupling makes in r²SCAN+rVV10 would leave a gap of 0.88 eV, but what it does to this partly filled shell there needn't hold in HSE06.", "The remaining notes are on the crystal's structure and ground state.", "The magnetic order is undecided, since the orders that were compared may have ended in different structures or states.", "In its magnetic order, a distortion strains the crystal by up to 1.3% and shifts atoms by up to 0.10 Å, which is averaged out in the structure that is given."]}, "run_times": {"this_property": ["HSE06 single point with band energies (13 atoms, 3×3×3 k-mesh, bands at 6 k-points, spin-polarised): 91 s on 16 vCPUs (AMD EPYC).", "PBEsol+U single point (13 atoms, 2×2×2 k-mesh, spin-polarised): 8 s on 4 vCPUs (AMD EPYC).", "HSE06 single point (13 atoms, 3×3×3 k-mesh, spin-polarised): 59 s on 16 vCPUs (AMD EPYC).", "Together these used 41 vCPU-minutes."]}}